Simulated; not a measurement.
{"film": "amorphous Ga–Zn oxide (Ga:Zn = 2:1)", "defect": "none", "method": "Plane-wave PAW DFT in VASP 6.6.1, with the potentials In_d, Ga_d_GW, Zn, O and H, at 450 eV, in a periodic amorphous cell of about 72 metal atoms, made self-consistent at the one k-point (¼, ¼, ¼). Each run begins with a rough one in PBEsol, which in a charged cell gives a BRMIX warning, as it starts from neutral atoms. Every run is a single point at a structure that r²SCAN relaxed in our DFT code, in a cell that a learned potential had quenched. r²SCAN and LAK are meta-GGAs, and HSE06 is a screened hybrid. A quadrupole coupling, as NMR sees it, is C_Q = eQV_zz/h, where V_zz is the largest principal value in size of the electric field gradient at the nucleus, with the atoms at rest and no spin. η is that tensor's asymmetry, from 0 to 1, and near 1 the sign of C_Q means little. Q is 2.85783 for ²H, −25.58 for ¹⁷O, 772 for ¹¹⁵In, 107 for ⁷¹Ga and 122 for ⁶⁷Zn, in mb (Pyykkö, Mol. Phys. 116, 1328, 2018), the last good to 8%. The cores are frozen, so their polarisation is left out. Semicore r²SCAN frees the s and p shells under the metals' d shells, with their _sv_GW potentials at 520 eV. In, Ga and Zn count as bonded to O within 2.65, 2.35 and 2.5 Å, and to H within 2.45, 2.2 and 2.25, and H to O within 1.3.", "film's_making": "The film is modelled by 8 cubic, periodic and stoichiometric cells of 168 atoms, with no surface and no hydrogen of their own. A learned potential cooled each from a melt, at 10 K/ps from 1,900 to 700 K, at no pressure. r²SCAN relaxed the cells to zero pressure, though a cube keeps a shear stress of about 1 GPa, and aged them: it put a vacancy (neutral, and +2) or a proton at each O, or a hydride beside each metal atom, relaxed, undid that and relaxed again, and kept any form that was over 0.04 eV lower with no O–O or metal–metal bond. A wider search can still find lower ones. A sputtered or ALD film isn't made so, and its structure may differ.", "known_errors": "Against PySCF's r²SCAN with all electrons in 11 small molecules, the gradients at In, Ga and Zn were on average 10 to 12% too small with the usual potentials, and 2 to 4% with semicore ones, which free the next s and p shells. With either they were about 4% too small at O, and 3% too large at H. In four cells of amorphous InGaZnO₄, semicore potentials raised In's by 10%, Ga's by 9% and Zn's by 4%. No value here is corrected for that. In five defects' cells with the usual potentials, a cutoff of 600 eV or four k-points moved an element's in r²SCAN by under 1% on average. No larger cell was tried, and no second code has repeated a film.", "lab_check": "Against seven measured couplings of Zn, Ga and O in crystalline oxides and hydroxides, r²SCAN's median miss was 20%, which misses our bar of 15%, LAK's 20% and HSE06's 18%. r²SCAN's were 20 to 26% too small at three Ga, 43% at the one Zn, and up to 17% too large at three O. With semicore potentials, which we tried afterwards, its median miss was 18%. We found none at In or H, or in a film.", "series": "Quadrupole couplings: perfect cells of amorphous Ga–Zn oxide (Ga:Zn = 2:1)", "cell": {"name": "cell 6", "atoms": "Ga48 Zn24 O96", "side_Å": 12.84, "film's_density_g/cm³": 5.08}, "⁷¹Ga": {"columns": "the atom (and its neighbours), its shortest and longest bonds in Å, C_Q in MHz in r²SCAN, LAK, HSE06 and semicore r²SCAN, and η in r²SCAN", "rows": ["0 (4 O) 1.85 1.91 20.7 20.8 21.6 22.7 0.27", "1 (5 O) 1.86 2.09 21.7 21.8 22.3 23.7 0.30", "2 (6 O) 1.93 2.17 20.9 21.1 21.5 22.6 0.57", "3 (5 O) 1.89 1.96 -8.0 -8.0 -8.2 -8.5 0.82", "4 (4 O) 1.78 1.92 -29.6 -29.6 -31.2 -32.4 0.37", "5 (4 O) 1.80 1.89 22.3 22.1 22.9 24.5 0.68", "6 (4 O) 1.80 1.94 20.8 20.8 21.8 22.8 0.87", "7 (4 O) 1.83 1.87 -11.7 -11.6 -12.0 -13.0 0.64", "8 (4 O) 1.83 1.87 -11.4 -11.3 -11.9 -12.6 0.64", "9 (4 O) 1.82 1.93 -20.6 -20.7 -21.8 -22.7 0.70", "10 (4 O) 1.79 1.89 14.5 -14.5 15.2 -15.8 1.00", "11 (4 O) 1.83 1.86 18.1 18.1 18.8 19.3 0.45", "12 (4 O) 1.82 1.88 -6.8 -6.9 -7.2 -7.5 0.71", "13 (5 O) 1.90 2.10 -6.6 -6.7 -6.8 -6.8 0.59", "14 (4 O) 1.82 1.90 -16.0 -15.9 -16.6 -17.5 0.58", "15 (4 O) 1.81 1.94 21.6 21.6 22.4 23.4 0.68", "16 (4 O) 1.80 1.91 18.3 18.4 19.0 20.2 0.53", "17 (4 O) 1.86 1.91 -18.8 -18.9 -19.5 -20.6 0.62", "18 (5 O) 1.83 2.13 -12.3 -12.4 -12.7 -13.0 0.47", "19 (4 O) 1.82 1.88 17.4 17.5 18.1 18.8 0.54", "20 (4 O) 1.87 1.94 29.9 30.0 30.9 33.0 0.41", "21 (4 O) 1.83 1.89 9.3 9.3 9.9 10.3 0.75", "22 (4 O) 1.83 1.87 7.3 7.3 7.5 8.5 0.81", "23 (4 O) 1.81 1.87 -13.1 -13.1 -13.8 -14.6 0.59", "24 (4 O) 1.81 1.87 -14.9 -14.8 -15.4 -16.4 0.40", "25 (4 O) 1.80 1.92 -23.3 -23.3 -24.5 -25.3 0.24", "26 (4 O) 1.83 1.88 -21.1 -21.2 -22.0 -23.4 0.65", "27 (4 O) 1.84 1.89 -14.8 -14.9 -15.3 -16.4 0.68", "28 (4 O) 1.81 1.87 -13.3 -13.4 -14.0 -14.9 0.45", "29 (4 O) 1.81 1.95 22.9 22.9 23.7 24.8 0.45", "30 (5 O) 1.85 2.24 -14.7 -14.8 -15.1 -15.8 0.48", "31 (5 O) 1.91 2.02 25.0 25.2 25.9 27.7 0.17", "32 (4 O) 1.81 1.86 18.6 18.5 19.0 20.7 0.46", "33 (4 O) 1.83 1.90 -16.1 -16.1 -16.9 -18.1 0.28", "34 (4 O) 1.83 1.89 12.0 12.0 12.4 13.0 0.89", "35 (4 O) 1.82 1.94 -21.5 -21.5 -22.4 -23.6 0.58", "36 (5 O) 1.86 1.97 -4.6 -4.5 -4.6 -5.1 0.70", "37 (4 O) 1.83 1.90 12.4 12.6 12.8 13.4 0.68", "38 (4 O) 1.85 1.87 6.7 6.7 7.0 7.2 0.32", "39 (4 O) 1.80 1.90 -23.6 -23.8 -24.7 -25.9 0.57", "40 (4 O) 1.83 1.93 19.5 19.5 19.9 21.0 0.56", "41 (4 O) 1.82 1.86 12.7 12.7 13.1 14.3 0.95", "42 (4 O) 1.80 1.90 24.1 24.1 24.7 26.3 0.88", "43 (4 O) 1.83 1.90 13.1 13.1 13.5 14.7 0.86", "44 (4 O) 1.82 1.87 19.6 19.6 20.3 21.1 0.68", "45 (4 O) 1.81 1.87 -13.6 -13.6 -14.1 -14.5 0.46", "46 (4 O) 1.85 1.89 12.7 12.9 13.0 14.0 0.51", "47 (5 O) 1.85 2.01 -9.3 -9.3 -9.6 -10.2 0.65"], "mean_size_of_C_Q_MHz": {"all": {"r²SCAN": 16.4, "LAK": 16.4, "HSE06": 17.0, "semicore r²SCAN": 18.0}, "the 39 with 4 O": {"r²SCAN": 17.0, "LAK": 17.1, "HSE06": 17.7, "semicore r²SCAN": 18.7}, "the 8 with 5 O": {"r²SCAN": 12.8, "LAK": 12.8, "HSE06": 13.1, "semicore r²SCAN": 13.8}}}, "⁶⁷Zn": {"columns": "the atom (and its neighbours), its shortest and longest bonds in Å, C_Q in MHz in r²SCAN, LAK, HSE06 and semicore r²SCAN, and η in r²SCAN", "rows": ["48 (4 O) 1.91 2.18 50.5 51.5 50.6 53.5 0.37", "49 (4 O) 1.93 2.02 12.1 12.3 12.6 12.5 0.39", "50 (4 O) 1.91 2.13 33.2 33.8 -34.0 35.0 0.97", "51 (4 O) 1.89 1.98 19.7 19.9 20.1 20.4 0.88", "52 (4 O) 1.90 2.25 46.5 47.5 46.7 48.9 0.38", "53 (4 O) 1.91 2.02 -14.9 -14.9 -15.4 -15.8 0.40", "54 (4 O) 1.87 2.04 -22.4 -22.5 -23.3 -23.7 0.58", "55 (5 O) 1.95 2.14 22.2 22.6 22.4 22.2 0.44", "56 (4 O) 1.93 2.05 31.9 32.5 32.2 33.0 0.20", "57 (4 O) 1.89 1.99 17.3 17.6 17.6 17.7 0.55", "58 (4 O) 1.88 2.03 -23.1 -23.4 -24.2 -23.8 0.30", "59 (4 O) 1.86 2.04 23.2 23.6 23.7 24.1 0.79", "60 (4 O) 1.89 2.12 17.7 17.9 18.3 17.7 0.93", "61 (4 O) 1.94 2.10 20.8 21.2 21.2 21.3 0.82", "62 (4 O) 1.91 2.01 -13.0 -13.1 -13.4 -13.6 0.86", "63 (5 O) 1.95 2.45 25.4 26.0 25.8 26.4 0.72", "64 (5 O) 1.92 2.26 -22.8 -23.2 -23.6 -23.3 0.70", "65 (4 O) 1.84 2.09 28.7 29.0 29.2 29.7 0.95", "66 (4 O) 1.88 2.14 -26.8 27.2 -28.0 -27.8 1.00", "67 (4 O) 1.91 2.05 22.4 22.7 22.8 23.5 0.80", "68 (4 O) 1.93 1.98 -15.9 -15.9 -16.3 -17.0 0.51", "69 (4 O) 1.97 2.02 -5.8 -5.8 -5.9 -6.3 0.92", "70 (4 O) 1.94 2.00 19.7 20.0 20.1 19.4 0.31", "71 (3 O) 1.83 1.90 60.2 61.0 60.7 61.8 0.34"], "mean_size_of_C_Q_MHz": {"all": {"r²SCAN": 24.8, "LAK": 25.2, "HSE06": 25.3, "semicore r²SCAN": 25.8}, "the 20 with 4 O": {"r²SCAN": 23.3, "LAK": 23.6, "HSE06": 23.8, "semicore r²SCAN": 24.2}, "the 3 with 5 O": {"r²SCAN": 23.5, "LAK": 23.9, "HSE06": 23.9, "semicore r²SCAN": 24.0}}}, "¹⁷O": {"columns": "the atom (and its neighbours), its shortest and longest bonds in Å, C_Q in MHz in r²SCAN, LAK, HSE06 and semicore r²SCAN, and η in r²SCAN", "rows": ["72 (GaZn3) 1.85 2.13 2.85 2.75 2.91 2.86 0.72", "73 (Ga2Zn) 1.83 1.95 5.56 5.17 5.77 5.57 0.21", "74 (GaZn2) 1.80 1.94 5.83 5.45 5.99 5.83 0.53", "75 (Ga3Zn) 1.94 2.09 2.89 2.77 -3.00 2.91 1.00", "76 (Ga2Zn2) 1.88 2.26 2.45 2.36 2.53 2.44 0.20", "77 (Ga2Zn) 1.82 1.96 5.89 5.49 6.10 5.91 0.54", "78 (GaZn2) 1.90 1.91 5.62 5.26 5.77 5.62 0.13", "79 (Ga3) 1.87 1.94 6.22 5.89 6.40 6.24 0.24", "80 (Ga2Zn) 1.81 2.05 4.34 4.04 4.49 4.35 0.47", "81 (Ga2Zn) 1.84 2.10 4.02 3.76 4.12 4.02 0.58", "82 (Ga2Zn) 1.82 1.95 4.86 4.52 5.01 4.86 0.27", "83 (Ga2Zn) 1.81 2.45 4.37 4.10 4.54 4.38 0.74", "84 (Ga2Zn) 1.81 1.95 5.46 5.10 5.62 5.47 0.26", "85 (GaZn3) 1.84 2.18 -2.43 -2.29 -2.56 -2.44 0.61", "86 (Ga2Zn) 1.83 1.91 5.44 5.08 5.64 5.46 0.10", "87 (Ga3) 1.85 1.96 4.40 4.08 4.58 4.41 0.35", "88 (Ga3) 1.79 2.02 5.20 4.86 5.37 5.20 0.66", "89 (Ga3) 1.83 1.95 5.83 5.40 6.05 5.85 0.07", "90 (Ga2Zn2) 1.88 2.11 2.11 1.99 2.21 2.11 0.52", "91 (Ga2Zn) 1.83 1.96 5.27 4.85 5.49 5.28 0.76", "92 (Zn3) 1.83 1.89 3.96 3.58 4.14 3.97 0.39", "93 (Ga2Zn) 1.81 2.00 4.74 4.37 4.93 4.76 0.89", "94 (Ga2Zn) 1.85 1.98 -5.25 -4.94 -5.48 -5.27 0.99", "95 (Ga2Zn) 1.82 1.93 3.63 3.33 3.84 3.64 0.05", "96 (Ga2Zn) 1.83 2.02 6.19 5.84 6.34 6.20 0.41", "97 (Ga2Zn) 1.84 2.10 4.40 4.24 4.50 4.41 0.60", "98 (Ga3) 1.87 1.93 5.98 5.63 6.17 6.00 0.16", "99 (Ga3) 1.83 1.94 6.25 5.86 6.46 6.28 0.52", "100 (Ga2Zn) 1.80 1.98 5.23 4.93 5.38 5.24 0.82", "101 (Ga2Zn) 1.88 1.94 6.23 5.91 6.37 6.23 0.35", "102 (Ga3) 1.85 1.89 5.86 5.48 6.06 5.88 0.16", "103 (Ga3) 1.86 1.93 5.23 4.88 5.43 5.25 0.16", "104 (Ga3) 1.83 1.89 4.73 4.40 4.93 4.75 0.21", "105 (Ga3) 1.87 1.93 5.93 5.50 6.17 5.94 0.46", "106 (Ga3) 1.84 1.93 5.56 5.14 5.77 5.57 0.39", "107 (Ga2Zn2) 1.89 2.25 2.76 2.62 2.86 2.76 0.80", "108 (Ga2Zn) 1.83 2.10 5.01 4.68 5.13 5.02 0.74", "109 (Ga3) 1.87 2.01 5.17 4.87 5.32 5.18 0.69", "110 (Ga2Zn) 1.83 1.99 5.91 5.53 6.11 5.92 0.06", "111 (Ga3) 1.88 1.99 4.83 4.49 5.00 4.84 0.60", "112 (Ga3) 1.85 1.90 5.74 5.43 5.89 5.77 0.49", "113 (Ga2Zn) 1.83 1.98 6.40 6.08 6.56 6.42 0.31", "114 (Ga3Zn) 1.86 2.13 3.98 3.86 4.04 3.99 0.61", "115 (Ga2Zn2) 1.88 2.14 -4.02 -3.80 -4.17 -4.04 0.62", "116 (Ga2Zn2) 1.88 2.24 -2.82 -2.70 -2.93 -2.82 0.39", "117 (Ga3) 1.87 1.91 4.95 4.66 5.12 4.97 0.47", "118 (Ga3) 1.86 1.90 6.27 5.85 6.51 6.30 0.32", "119 (Ga3) 1.88 1.92 6.08 5.64 6.33 6.10 0.19", "120 (GaZn2) 1.83 1.98 5.31 4.91 5.48 5.32 0.52", "121 (GaZn2) 1.81 1.93 5.09 4.77 5.22 5.10 0.47", "122 (Ga2Zn) 1.83 2.14 3.60 3.36 3.75 3.61 0.91", "123 (Ga2Zn) 1.78 1.95 4.83 4.62 4.94 4.83 0.78", "124 (Ga2) 1.80 1.83 -5.24 -4.96 -5.47 -5.26 0.41", "125 (Ga2Zn) 1.83 1.95 5.43 5.06 5.62 5.44 0.46", "126 (Ga2Zn) 1.82 2.05 -4.91 -4.58 -5.14 -4.93 0.89", "127 (Ga2Zn) 1.83 1.94 5.64 5.23 5.85 5.65 0.15", "128 (Ga2Zn) 1.86 1.97 5.32 4.98 5.52 5.34 0.11", "129 (Ga2Zn) 1.82 1.99 5.51 5.21 5.64 5.52 0.27", "130 (Ga2) 1.83 1.86 -3.78 -3.59 -3.95 -3.79 0.86", "131 (GaZn2) 1.81 2.03 4.00 3.79 4.12 4.01 0.73", "132 (Ga2Zn) 1.83 1.95 4.62 4.24 4.81 4.63 0.36", "133 (Ga2Zn) 1.85 2.02 5.31 4.91 5.50 5.31 0.69", "134 (Ga3) 1.80 2.04 5.88 5.55 6.05 5.90 0.38", "135 (Ga2Zn) 1.80 1.99 4.65 4.42 4.77 4.66 0.87", "136 (Ga2Zn) 1.82 1.99 5.30 4.92 5.48 5.31 0.90", "137 (Ga2Zn) 1.84 2.02 4.98 4.63 5.20 4.99 0.21", "138 (Ga2Zn) 1.83 2.12 4.01 3.74 4.20 4.01 0.85", "139 (Ga3) 1.88 1.94 5.99 5.54 6.19 6.00 0.36", "140 (Ga2Zn) 1.84 2.00 4.98 4.62 5.16 4.99 0.79", "141 (GaZn2) 1.81 1.94 4.13 3.72 4.31 4.14 0.49", "142 (Ga3) 1.83 1.96 5.51 5.17 5.68 5.53 0.21", "143 (Ga2Zn) 1.84 1.97 5.31 5.06 5.44 5.32 0.59", "144 (Ga2Zn) 1.83 1.95 5.27 4.91 5.45 5.27 0.62", "145 (GaZn3) 1.84 2.10 -2.64 -2.47 -2.77 -2.65 0.16", "146 (Ga2Zn) 1.81 1.99 -2.49 -2.33 -2.65 -2.51 0.94", "147 (Ga3) 1.87 1.92 6.67 6.26 6.88 6.69 0.09", "148 (Ga3Zn) 1.86 2.17 -2.00 -1.81 -2.15 -2.02 0.69", "149 (Ga2Zn) 1.85 1.91 5.44 5.14 5.60 5.45 0.07", "150 (Ga2Zn) 1.84 1.97 5.11 4.79 5.28 5.12 0.34", "151 (GaZn3) 1.83 2.04 -2.57 -2.53 -2.64 -2.58 0.59", "152 (GaZn2) 1.82 2.03 5.34 4.94 5.46 5.33 0.55", "153 (Ga2Zn2) 1.90 2.14 -2.40 -2.34 -2.49 -2.41 0.09", "154 (GaZn2) 1.81 1.89 3.79 3.42 3.98 3.81 0.19", "155 (Ga2Zn) 1.87 1.96 5.28 4.87 5.48 5.28 0.41", "156 (Ga2Zn) 1.82 2.00 5.37 5.06 5.49 5.37 0.83", "157 (GaZn2) 1.80 1.92 5.71 5.25 5.91 5.72 0.63", "158 (Ga2Zn) 1.81 1.99 4.33 4.05 4.48 4.33 0.98", "159 (Ga2Zn) 1.85 1.95 -3.56 -3.36 -3.73 -3.58 0.71", "160 (Ga3) 1.86 1.90 5.35 4.98 5.56 5.36 0.35", "161 (Ga3) 1.87 2.09 5.14 4.95 5.25 5.15 0.45", "162 (Ga2Zn) 1.82 2.04 5.10 4.79 5.27 5.11 0.44", "163 (Ga2Zn) 1.80 2.01 5.88 5.45 6.06 5.89 0.54", "164 (Ga3) 1.87 1.89 5.68 5.27 5.87 5.70 0.21", "165 (Ga2Zn) 1.82 1.98 5.71 5.33 5.89 5.73 0.60", "166 (GaZn2) 1.83 1.95 4.06 3.69 4.27 4.06 0.75", "167 (GaZn3) 1.90 2.03 -3.21 -3.03 -3.35 -3.23 0.79"], "mean_size_of_C_Q_MHz": {"all": {"r²SCAN": 4.81, "LAK": 4.5, "HSE06": 4.97, "semicore r²SCAN": 4.82}, "the 80 with 3 metals": {"r²SCAN": 5.17, "LAK": 4.83, "HSE06": 5.34, "semicore r²SCAN": 5.18}, "the 14 with 4 metals": {"r²SCAN": 2.79, "LAK": 2.66, "HSE06": 2.9, "semicore r²SCAN": 2.8}}}, "run_times": ["r²SCAN ground state, with core levels and field gradients, in VASP (168 atoms): 411 s on 16 vCPUs (Intel Xeon).", "LAK ground state, with core levels and field gradients, in VASP (168 atoms): 666 s on 16 vCPUs (Intel Xeon).", "HSE06 ground state, with core levels and field gradients, in VASP (168 atoms): 3,314 s on 16 vCPUs (Intel Xeon).", "semicore r²SCAN ground state, with core levels and field gradients, in VASP (168 atoms): 2,332 s on 16 vCPUs (Intel Xeon)."]}